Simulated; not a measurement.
{"formula": "TlCdVF6", "space_group": "Imma", "property": "electric field gradients and quadrupole couplings", "method": {"name": "r²SCAN+U (U = 1 eV on V)", "program": "dft", "known_error": "In our tests on 74 crystals, none a known magnet or with a U, 83 quadrupole couplings lay typically 10% from the measured ones, but small ones can be far off, and in four salts with nearly degenerate d orbitals Fe's Mössbauer splittings were mostly 1.6 to 3 times too large."}, "notes": ["The gradients are for atoms at rest. Vzz is the tensor's principal value of largest size. A coupling is the size of eQVzz/h, for the isotope's tabulated quadrupole moment Q (Stone, IAEA, INDC(NDS)-0833, 2021). A site's number counts its element's sites in the structure's order.", "Spin–orbit coupling is left out, which can move the gradients at and beside Tl. In our tests it moved some heavy elements' by next to nothing, and Bi's in Bi₂Se₃ by over half.", "We haven't compared a gradient at Tl with measurement, so the known error doesn't cover it.", "The gradients are those of the magnetic state, whose order, uneven filling of the orbitals or slight distortion can give a site a gradient or an asymmetry that the structure's symmetry forbids. Where it makes a site's atoms differ, the largest is given. An NQR line leaves out the hyperfine field of that order, which would split it.", "The remaining notes are on the crystal's structure and ground state.", "In our tests on five chlorides and bromides, the gap in r²SCAN with a U was up to 1.5 eV too narrow. We have tested no fluoride, whose gap may be several eV too narrow.", "r²SCAN+U can choose the wrong magnetic order, or give one to a crystal that really has none."], "caution": "Some of these results are doubtful; see the notes after them.", "values": {"sites": {"Tl": {"Vzz_1e21_V_per_m2": -4.93, "asymmetry": 0.03}, "Cd": {"Vzz_1e21_V_per_m2": -12.1, "asymmetry": 0.7}, "V": {"Vzz_1e21_V_per_m2": -7.5, "asymmetry": 0.13, "Vzz_axis": "towards a neighbouring F", "isotope": "51V", "quadrupole_coupling_size_MHz": 9.43, "highest_NQR_line_MHz": 2.02}, "F1": {"Vzz_1e21_V_per_m2": 6.92, "asymmetry": 0.98}, "F2": {"Vzz_1e21_V_per_m2": 5.71, "asymmetry": 0.66}, "F3": {"Vzz_1e21_V_per_m2": 4.7, "asymmetry": 0.22}}}, "structure": {"cell": {"a": 7.371, "b": 7.426, "c": 10.153}, "sites": [["Tl", "4e", 0, 0.25, 0.6479], ["Cd", "4c", 0.25, 0.25, 0.25], ["V", "4a", 0, 0, 0], ["F", "4e", 0, 0.25, 0.3594], ["F", "4e", 0, 0.25, 1.0655], ["F", "16j", 0.1833, -0.0255, 0.1314]], "relaxed_in": "r²SCAN+U (U = 1 eV on V)", "starting_structure": "a calculated one from the Alexandria database"}, "ground_state": {"method": "r²SCAN+U", "program": "dft", "energy_above_hull_meV_per_atom": 32, "magnetic_order": "antiferromagnetic", "kind_of_order_is_decided_in_this_method": false}, "notes_on_the_results": {"notes": ["Among the atoms of V, Vzz lies along 2 different directions.", "By Löwdin's projections, V's d orbitals hold 3.11 electrons, and dxy + dx²−y² − (dxz + dyz)/2 − dz² is −0.65, with z along the axis of Vzz. These counts move charge from anions to cations, so they compare only between sites with like neighbours, and to about 0.03 electron. A positive imbalance makes Vzz more positive, but uneven p orbitals, which aren't counted, often outweigh it.", "Where the asymmetry is near 1, Vzz's sign and axis say little.", "The remaining notes are on the crystal's structure and ground state.", "The crystal's relaxation moved far from the starting structure.", "The magnetic order is undecided, since the lowest states are too close to rank with confidence.", "The gap depends on the order: in r²SCAN+U and on the same k-points, another state, with a net moment of 2.0 μB per formula unit, has a gap that is 0.07 eV narrower.", "The electrons with a U may settle in several states, and this is the lowest that a search found in this cell."]}, "run_times": {"this_property": ["r²SCAN+U single point with electric field gradients (36 atoms, 64 k-points, spin-polarised): 80 s on 16 vCPUs (Intel Xeon).", "r²SCAN+U single point (36 atoms, 64 k-points, spin-polarised): 1.9 min on 16 vCPUs (Intel Xeon).", "Together these used 52 vCPU-minutes."]}}